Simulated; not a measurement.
{"formula": "Bi4SnS7", "space_group": "Cm", "property": "refractive index and optical absorption", "method": {"name": "r²SCAN+rVV10 by independent particles, moved to HSE06's gap, without excitons, local fields, phonons or spin–orbit coupling", "program": "dft", "known_error": "In our test on PbTe, whose gap spin–orbit coupling nearly closes, this method falsely made it a solar cell of 28% efficiency."}, "notes": ["If p, d or f levels of Bi form a band edge, spin–orbit coupling mixes them, which can brighten a weak or forbidden transition, though not one that parity forbids, and can shrink the spread between polarisations.", "The onsets share the error of HSE06's gap. In our tests on 56 compounds of Tl, Pb or Bi, HSE06 without spin–orbit coupling missed the measured gap by 0.5 eV on average, and was usually too wide.", "Coordinates of k are in the reciprocal axes of the conventional cell.", "The remaining notes are on the crystal's structure and ground state.", "Without spin–orbit coupling, the gap in r²SCAN+rVV10 of a compound of Pb, Bi or Po can be far wider than the real one, as it is in PbTe and Bi₂Te₃.", "With spin–orbit coupling a gap in r²SCAN+rVV10 is usually too narrow, so it needn't be nearer the real one than the gap without."], "caution": "Some of these results are doubtful; see the notes after them.", "structure": {"cell": {"a": 13.309, "b": 3.944, "c": 11.829, "beta": 103.16}, "sites": [["Bi", "2a", 0, 0, 0], ["Bi", "2a", 0.1171, 0, 0.4364], ["Bi", "2a", 0.3113, 0, 0.1896], ["Bi", "2a", 0.6856, 0, 0.8164], ["Sn", "2a", 0.8733, 0, 0.5639], ["S", "2a", 0.0433, 0, 0.7807], ["S", "2a", 0.2571, 0, 0.642], ["S", "2a", 0.348, 0, 0.9546], ["S", "2a", 0.5078, 0, 0.5071], ["S", "2a", 0.6591, 0, 0.0437], ["S", "2a", 0.7468, 0, 0.349], ["S", "2a", 0.9581, 0, 0.2201]], "relaxed_in": "r²SCAN+rVV10", "starting_structure": "a calculated one from the Alexandria database"}, "values": {"refractive_index_at_long_wavelengths": 4.04, "electronic_permittivity": 16.3, "refractive_index_at_589_nm": 4.7, "refractive_index_at_589_nm_by_polarisation": {"nearly perpendicular to the ab plane": 4.13, "along b": 4.98, "at 6° from a": 4.98}, "birefringence_at_long_wavelengths": 0.716, "birefringence_at_589_nm": 0.852, "abbe_number": null, "onset_of_direct_absorption_at_1_per_μm_eV": 0.83, "onset_above_band_gap_eV": 0.09, "onset_of_direct_absorption_at_10_per_μm_eV": 1.3, "direct_absorption_at_589_nm_per_μm": 31, "efficiency_of_an_ideal_solar_cell_0.5_μm_thick_by_direct_absorption_percent": 22.4}, "ground_state": {"method": "r²SCAN+rVV10", "program": "dft", "energy_above_hull_meV_per_atom": 49, "magnetic_order": "none"}, "notes_on_the_results": {"notes": ["Spin–orbit coupling takes much of HSE06's gap, so this spectrum, which lacks it, may be far from the real one.", "Every transition is moved up by 0.19 eV, which makes the least direct gap 0.78 eV, as in HSE06. The band gap in HSE06 is 0.74 eV, and without phonons nothing is absorbed between the two.", "The transition across r²SCAN+rVV10's least direct gap, at a point near k = (0.88, 0, 0.13), is weak: its Kane energy 2|p|²/m is 0.59 eV, as a mean over polarisations. The first transition at that point whose mean Kane energy is 1 eV or more lies 1.30 eV higher.", "Some polarisation reaches 1 per μm at 0.79 eV, and at 1.12 eV all of them do, a spread of 0.34 eV. The first polarisation lies at 21° from c and the last at 45° from a, 80° apart.", "Up to 8 eV, the mean ε₂, smoothed by 0.1 eV, has a peak of 22 at 3.4 eV.", "Light of 589 nm lies above the direct gap, so the index there is the real part of a complex one, which we haven't tested and which can change fast with the wavelength. The mean index rises by 0.1061 from 656 to 486 nm, for an Abbe number of 34.9, which doesn't count, since the crystal absorbs at or near those wavelengths.", "Sunlight (AM1.5G) offers 58.2 mA/cm² above the band gap of 0.74 eV, of which a film 500 nm thick on a mirror, with no reflection at its front, absorbs 52.7. With only the radiative loss of a perfect absorber with that gap, a film's efficiency would be 22.4%.", "Spin–orbit coupling, which is left out, narrows the least direct gap by 0.48 eV, and may move the onsets by as much. A solar cell's efficiency could be far from this one.", "Spin–orbit coupling may invert these bands, which would make this spectrum's edge false.", "The remaining notes are on the crystal's structure and ground state.", "Another structure of this formula, one built by analogy with a form of SnSb₄S₇, in space group P2_1/m, lies 23 meV per atom below the crystal.", "Spin–orbit coupling takes the ground state's density of states at the Fermi level from 0.00 to 0.04 per eV per atom."]}, "run_times": {"this_property": ["HSE06 single point with band energies (12 atoms, 60 k-points, bands at 8 k-points): 31 s on 16 vCPUs (AMD EPYC).", "r²SCAN+rVV10 single point with independent-particle optics (12 atoms, 120 k-points, 60-point k-mesh for the optics, 114 bands, k·p interpolation between the k-points): 22 s on 16 vCPUs (AMD EPYC).", "r²SCAN+rVV10 single point with independent-particle optics (12 atoms, 120 k-points, 1 k-point for the optics, 19 empty bands): 25 s on 16 vCPUs (AMD EPYC).", "Together these used 21 vCPU-minutes."]}}